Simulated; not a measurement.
{"formula": "C14H32MgN10O16", "space_group": "P-1", "property": "effective masses", "method": {"name": "r²SCAN+rVV10 without spin–orbit coupling or phonons, as the bare bands' conductivity masses, averaged over each edge's carriers at 300 K", "program": "The DFT code and BoltzTraP2 26.3.1"}, "notes": ["A carrier's mass is the harmonic mean over directions.", "The distance to the next band is the least at one k-point, among the states within 0.1 eV of the edge.", "A density-of-states mass gives the effective density of states at 300 K, and can lie under the conductivity mass where a band isn't parabolic.", "Values are capped at 50 mₑ. A heavier mass is only rough, and the interpolation's noise can make it far too light.", "Coordinates of k are in the reciprocal axes of the conventional cell."], "caution": "Some of these results are doubtful; see the notes after them.", "values": {"electron_mass_mₑ": "over 50", "electron_masses_by_direction_mₑ": {"at 19° from [1−10]": "over 50", "at 27° from [110]": "over 50", "at 4° from c": "over 50"}, "electron_density_of_states_mass_mₑ": 18, "effective_density_of_conduction_states_at_300_K_per_cm3": 2e+21, "conduction_bottom_at": "zone-boundary point k = (0.5, 0, 0)", "distance_to_the_next_conduction_band_eV": 0.15, "hole_mass_mₑ": "over 50", "hole_masses_by_direction_mₑ": {"along a": 18, "at 12° from the normal to the ac plane": "over 50", "at 11° from the normal to the ab plane": "over 50"}, "hole_density_of_states_mass_mₑ": 23, "effective_density_of_valence_states_at_300_K_per_cm3": 2.8e+21, "valence_top_at": "zone-boundary point k = (0.5, 0, 0)", "distance_to_the_next_valence_band_eV": 0.0}, "structure": {"cell": {"a": 7.217, "b": 7.403, "c": 12.155, "alpha": 86.64, "beta": 73.81, "gamma": 82.58}, "sites": [["Mg", "1a", 0, 0, 0], ["C", "2i", 0.0135, 0.239, 0.491], ["C", "2i", 0.1298, 0.2692, 0.5665], ["C", "2i", 0.1451, 0.4085, 0.7417], ["C", "2i", 0.1632, 0.5802, 0.3099], ["C", "2i", 0.1919, 0.6988, 0.4734], ["C", "2i", 0.4421, 0.4158, 0.9054], ["C", "2i", 0.4499, 0.4372, 0.1702], ["O", "2i", 0.0172, 0.1166, 0.3261], ["O", "2i", 0.0089, 0.7419, 0.9454], ["O", "2i", 0.113, 0.908, 0.1365], ["O", "2i", 0.2715, 0.4695, 0.9645], ["O", "2i", 0.2839, 0.0027, 0.9024], ["O", "2i", 0.3037, 0.213, 0.5482], ["O", "2i", 0.4609, 0.9451, 0.681], ["O", "2i", 0.4787, 0.7441, 0.0942], ["N", "2i", 0.0348, 0.3694, 0.6634], ["N", "2i", 0.1115, 0.1497, 0.3952], ["N", "2i", 0.244, 0.49, 0.2135], ["N", "2i", 0.2742, 0.6126, 0.375], ["N", "2i", 0.3049, 0.7261, 0.5382], ["H", "2i", 0.1052, 0.3231, 0.0194], ["H", "2i", 0.1021, 0.3272, 0.8204], ["H", "2i", 0.0972, 0.9886, 0.2004], ["H", "2i", 0.1198, 0.5536, 0.7595], ["H", "2i", 0.1221, 0.6535, 0.9484], ["H", "2i", 0.165, 0.4786, 0.1581], ["H", "2i", 0.2458, 0.8448, 0.1208], ["H", "2i", 0.2465, 0.8005, 0.6096], ["H", "2i", 0.2982, 0.3707, 0.7002], ["H", "2i", 0.3424, 0.9782, 0.8203], ["H", "2i", 0.366, 0.0874, 0.919], ["H", "2i", 0.4225, 0.0417, 0.6313], ["H", "2i", 0.4515, 0.7003, 0.507], ["H", "2i", 0.3987, 0.0861, 0.3508], ["H", "2i", 0.4872, 0.5951, 0.7581], ["H", "2i", 0.4735, 0.3141, 0.1207]], "relaxed_in": "r²SCAN+rVV10", "starting_structure": "a measured one from the Crystallography Open Database"}, "ground_state": {"method": "r²SCAN+rVV10", "program": "dft", "energy_above_hull_meV_per_atom": 167, "magnetic_order": "none"}, "notes_on_the_results": {"notes": ["Electrons, whose edge lies at the zone-boundary point k = (0.5, 0, 0): 58 mₑ at 19° from [1−10], 170 at 27° from [110] and 230 at 4° from c, with a harmonic mean of 110. Their density-of-states mass, with all bands and valleys, is 18.2 mₑ. At the edge's own wavevector, the next band lies 0.22 eV higher. Among the states within 0.1 eV of the edge, that vertical distance falls to about 0.15 eV.", "Holes, whose edge lies at the zone-boundary point k = (0.5, 0, 0): 17.8 mₑ along a, 600 at 12° from the normal to the ac plane and 720 at 11° from the normal to the ab plane, with a harmonic mean of 51. Their density-of-states mass, with all bands and valleys, is 23.2 mₑ. At the edge's own wavevector, the next band lies 0.01 eV lower. Among the states within 0.1 eV of the edge, that vertical distance falls to zero.", "The gap of these bands, 1.99 eV, is well under HSE06's with spin–orbit coupling, 3.32, so their edges may be other states than the real ones, or have other shapes.", "The remaining notes are on the crystal's structure and ground state.", "In our tests on crystals of molecules, so narrow a gap in r²SCAN+rVV10 was typically 25 to 40% narrower than HSE06's, which may itself be too narrow."], "on_the_method": {"known_error": "We have no test on crystals of molecules or on bands as narrow as its electrons' and holes', whose masses depend strongly on the functional, and whose real carriers often hop as small polarons."}}, "run_times": {"this_property": ["r²SCAN+rVV10 single point with band energies, 5 runs (73 atoms, 18 k-points): from 9 s (bands at 2 k-points) to 72 s (bands at 320 k-points) on 16 vCPUs (AMD EPYC), summing to 3.2 min.", "BoltzTraP2, band interpolation and Boltzmann transport (73 atoms, 4 bands, 95 irreducible k-points): 2 s on 4 vCPUs (AMD EPYC).", "Together these used 51 vCPU-minutes."]}}